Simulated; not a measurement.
{"material": "amorphous SiO₂/largely crystalline HfO₂ with an oxide layer of 75% Ti and 25% Sr", "family": "dipole layers between amorphous silica and largely crystalline hafnia", "design": {"dopant": "Ti", "codopant": "Sr", "share": 25}, "added_cations_1e14_per_cm2": {"Sr": 1.81, "Ti": 5.44}, "method": "Learned potentials made this structure. NEP89 quenched the two films, and PET-MAD relaxed them, and then, with every mass set to 25 u, melted the middle of the stack at 5000 K, held it at 3200 K for 4.5 ps, cooled it to 1400 K in 9 ps and then to 100 K, and relaxed it. r²SCAN at 500 eV (PAW, Γ point, dipole correction) then relaxed it for up to 12 steps, towards 0.12 eV/Å. Atoms tagged 0 stayed where the potentials put them, and those tagged 2 moved as one body. The undoped stacks' and crystalline oxides' values were calculated beforehand in the DFT code, with the same PAW files. A threshold shift is the vacuum step of a blank, which is the same stack with a layer of HfO₂, less this stack's.", "check_against_measurements": "This method missed its check: for six elements, differences between mean shifts were 0.32 V off, where 0.25 was allowed and predicting no change gives 0.44. That supports a large change's direction, and not its size. The other quantities are unchecked. Measured with Sr alone, in other stacks: the most negative of five caps of unknown dose (Kirsch et al., Applied Physics Letters, 2008), whose shifts were 0.25 to 0.6 V in size (Sivasubramani et al., VLSI Symposium 2007). Measured with Ti alone, in other stacks: about +0.25 V for 1 nm of its oxide (Maeng et al., Applied Physics Letters 96, 082905, 2010).", "limits": "There is no silicon channel, gate metal or fixed charge, and the layer was put at the interface by hand. The potentials have no explicit long-range electrostatics. PET-MAD's energies favour large dipoles more than r²SCAN's do, so it probably exaggerates differences between layers. The slab's free faces can set its gap. The melt's height is fixed by an assumed volume for each oxide, which the added thickness mostly repeats.", "note": "This is one small glass. Its step scatters from glass to glass by 0.6 to 1.2 V, depending on the layer, so only the mean of many is a prediction. A state's shares are as the DFT code divides it among the atoms, and another division would give other shares.", "zero_of_the_shifts": "The blank only adds HfO₂ to HfO₂, which should shift nothing, yet its vacuum step lies 0.26 ± 0.05 V from that of the stack with no layer, for an unknown cause. So the zero of these shifts is unsure by about that much, and those from the blank were mostly more negative than the measured ones.", "threshold_shift_of_all_cells_V": {"mean": -0.443, "standard_error": 0.079, "cells": 128, "mean_from_the_stack_with_no_layer": -0.178}, "r2SCAN": {"vacuum_step_hafnia_less_silica_eV": -1.265, "slab_gap_eV": 3.092, "highest_filled_state_shares": {"O": 0.92, "Si": 0.0, "Hf": 0.05, "Sr": 0.01, "Ti": 0.02}, "lowest_empty_state_shares": {"O": 0.2, "Si": 0.01, "Hf": 0.01, "Sr": 0.0, "Ti": 0.77}, "threshold_shift_V": -0.323, "largest_force_left_eV_per_angstrom": 0.11, "dopants": {"Sr": {"effective_coordination_number": 3.73, "oxygen_bond_angstrom": 2.485, "share_of_its_oxygens_on_Si": 0.43, "share_of_its_oxygens_on_Hf": 0.29}, "Ti": {"effective_coordination_number": 4.1, "oxygen_bond_angstrom": 1.845, "share_of_its_oxygens_on_Si": 0.45, "share_of_its_oxygens_on_Hf": 0.41}}, "Si_O_Si_bridges": 41, "oxygens_on_one_Si": 14, "O_O_bonds": 0}, "structure_from_the_learned_potentials": {"cell_angstrom": [10.5, 10.5, 29.0], "elements": "O Si O O Si O O O O O O O Si Si O O Si Si O O Si O O O O O O Si Si O Si Si O Si Si Si O Si O O O Si Si O O O O O Si Si O O Si Si O O O O O O Si O O O O Si O O O O Si O O O O Hf O O Hf O O O O O O O Hf O O O O O O Hf O O O O Hf O O O Hf Hf O O Hf Hf O O O O O O O O Hf O Hf O Hf Hf O Hf O Hf O Hf O Hf Hf O Hf O O Hf O Hf Hf O O Hf O Hf O O Sr O Ti Sr O Ti O Ti O O O Ti O O O O Ti O O Ti", "tags": "1110101000100111000001001001111110110001010111110001001000010100101100101222221122111122212121221122121111222111111212221222212121112121222112111111111111111111111111", "positions_angstrom": [[1.43, 0.377, 16.47], [0.511, 0.181, 12.457], [5.588, 4.319, 16.12], [10.174, 3.996, 5.274], [7.141, 8.214, 12.617], [6.128, 1.006, 5.752], [6.142, 6.857, 12.296], [4.032, 7.667, 8.375], [0.287, 7.834, 7.59], [8.171, 8.088, 7.94], [1.035, 4.092, 12.383], [9.475, 1.37, 5.665], [5.433, 10.312, 6.646], [3.448, 4.705, 9.574], [9.539, 8.888, 9.928], [7.984, 0.694, 9.592], [9.619, 8.668, 8.34], [2.504, 10.096, 6.908], [2.319, 4.42, 5.652], [2.261, 8.677, 6.106], [0.765, 8.012, 6.046], [4.489, 5.852, 10.17], [1.303, 0.606, 6.535], [10.314, 9.224, 5.435], [6.946, 6.802, 10.015], [5.412, 8.695, 6.329], [7.575, 3.194, 5.576], [2.344, 8.203, 11.629], [1.871, 5.494, 16.645], [2.67, 6.932, 16.548], [5.929, 5.955, 10.928], [0.687, 5.0, 11.04], [10.179, 4.298, 9.941], [4.936, 7.294, 7.071], [5.244, 3.045, 11.108], [9.687, 1.722, 14.671], [6.409, 2.52, 7.878], [6.594, 1.3, 8.94], [6.242, 6.45, 7.518], [10.375, 0.436, 13.934], [8.523, 5.543, 8.498], [8.637, 10.095, 10.602], [10.264, 0.127, 6.319], [5.908, 1.804, 10.328], [2.025, 5.125, 10.141], [4.68, 2.757, 12.592], [0.117, 6.363, 11.739], [2.721, 7.13, 12.724], [9.132, 2.937, 5.982], [0.816, 5.0, 5.906], [6.099, 10.469, 8.129], [9.735, 0.392, 11.482], [6.217, 2.586, 6.253], [9.75, 4.507, 8.372], [1.836, 7.763, 10.084], [9.269, 3.171, 7.587], [0.504, 5.069, 7.504], [4.152, 6.164, 6.195], [0.719, 6.55, 5.342], [3.632, 9.022, 10.867], [3.755, 4.588, 6.425], [1.863, 4.793, 15.183], [2.544, 9.824, 8.5], [3.454, 4.271, 7.989], [7.47, 9.301, 11.44], [7.463, 6.754, 8.511], [0.42, 2.599, 15.395], [8.598, 7.734, 13.201], [3.888, 0.28, 6.505], [4.923, 3.544, 5.927], [3.076, 8.56, 9.372], [9.679, 10.195, 7.782], [6.418, 4.178, 19.441], [2.68, 2.301, 21.706], [10.454, 2.293, 21.901], [4.084, 7.542, 22.196], [2.712, 0.544, 23.657], [7.964, 0.545, 23.657], [10.291, 5.675, 19.194], [2.879, 4.748, 17.688], [10.448, 5.789, 21.905], [7.958, 4.044, 23.672], [6.752, 0.173, 19.394], [9.026, 4.142, 20.05], [8.683, 9.83, 17.695], [4.951, 6.138, 18.356], [9.331, 4.04, 22.196], [2.708, 4.041, 23.666], [0.273, 0.538, 23.716], [0.9, 2.428, 17.981], [2.672, 5.787, 21.709], [3.428, 2.292, 17.776], [7.921, 5.787, 21.711], [7.168, 6.027, 19.663], [7.931, 2.303, 21.71], [10.455, 9.288, 21.897], [3.696, 8.961, 15.582], [3.845, 7.72, 20.159], [1.422, 2.292, 23.288], [7.961, 7.54, 23.661], [9.176, 7.372, 20.071], [5.52, 7.547, 23.726], [8.228, 9.209, 19.539], [10.394, 0.629, 18.252], [1.321, 4.395, 19.765], [8.518, 1.214, 15.611], [4.084, 4.044, 22.196], [6.673, 2.295, 23.293], [5.201, 9.292, 21.904], [9.315, 2.998, 13.717], [3.974, 0.359, 20.116], [1.39, 7.04, 19.558], [6.58, 7.958, 19.811], [3.858, 3.96, 20.033], [0.668, 9.107, 18.092], [0.27, 7.541, 23.721], [4.963, 3.85, 17.833], [5.524, 0.544, 23.718], [9.336, 7.538, 22.193], [5.517, 4.044, 23.725], [2.051, 9.079, 19.637], [4.09, 0.546, 22.192], [2.709, 7.54, 23.663], [6.668, 5.793, 23.296], [5.205, 2.296, 21.903], [7.611, 2.53, 19.561], [5.197, 5.795, 21.91], [5.097, 9.401, 19.36], [2.678, 9.291, 21.708], [3.041, 5.811, 19.561], [1.761, 8.83, 16.321], [0.6, 8.09, 14.886], [1.421, 9.288, 23.288], [9.333, 0.356, 20.083], [7.93, 9.291, 21.709], [2.287, 2.542, 19.517], [0.267, 4.039, 23.722], [9.341, 0.54, 22.191], [6.671, 9.292, 23.29], [3.325, 9.04, 18.133], [4.076, 0.079, 13.33], [1.417, 5.788, 23.292], [1.413, 0.591, 19.653], [7.22, 0.688, 17.056], [0.402, 5.638, 17.289], [3.908, 3.332, 10.256], [7.663, 5.562, 15.833], [6.239, 2.216, 17.991], [10.331, 7.227, 13.406], [4.035, 5.666, 14.11], [9.891, 5.647, 14.31], [4.684, 7.624, 16.933], [8.75, 1.934, 18.099], [5.047, 9.842, 14.665], [1.096, 9.139, 12.291], [8.334, 5.923, 18.13], [6.229, 4.372, 11.233], [2.045, 2.058, 16.448], [5.818, 9.01, 17.464], [1.739, 1.22, 12.263], [5.566, 6.934, 15.638], [3.0, 2.202, 14.842], [3.296, 1.647, 13.174], [5.801, 0.584, 15.645], [6.361, 8.933, 13.807], [0.32, 4.101, 14.062]]}, "structure_after_r2SCAN": {"cell_angstrom": [10.5, 10.5, 29.0], "elements": "O Si O O Si O O O O O O O Si Si O O Si Si O O Si O O O O O O Si Si O Si Si O Si Si Si O Si O O O Si Si O O O O O Si Si O O Si Si O O O O O O Si O O O O Si O O O O Si O O O O Hf O O Hf O O O O O O O Hf O O O O O O Hf O O O O Hf O O O Hf Hf O O Hf Hf O O O O O O O O Hf O Hf O Hf Hf O Hf O Hf O Hf O Hf Hf O Hf O O Hf O Hf Hf O O Hf O Hf O O Sr O Ti Sr O Ti O Ti O O O Ti O O O O Ti O O Ti", "tags": "1110101000100111000001001001111110110001010111110001001000010100101100101222221122111122212121221122121111222111111212221222212121112121222112111111111111111111111111", "positions_angstrom": [[1.257, -0.16, 16.307], [0.499, -0.067, 12.425], [5.465, 3.621, 16.002], [10.174, 3.996, 5.274], [7.081, 8.141, 12.607], [6.128, 1.006, 5.752], [6.002, 6.903, 12.229], [4.032, 7.667, 8.375], [0.287, 7.834, 7.59], [8.171, 8.088, 7.94], [0.938, 3.812, 12.273], [9.475, 1.37, 5.665], [5.433, 10.312, 6.646], [3.423, 4.657, 9.565], [9.496, 8.836, 9.929], [7.962, 0.661, 9.609], [9.619, 8.668, 8.34], [2.504, 10.096, 6.908], [2.319, 4.42, 5.652], [2.261, 8.677, 6.106], [0.765, 8.012, 6.046], [4.461, 5.813, 10.103], [1.303, 0.606, 6.535], [10.314, 9.224, 5.435], [6.935, 6.733, 10.014], [5.412, 8.695, 6.329], [7.575, 3.194, 5.576], [2.321, 8.008, 11.554], [1.679, 4.931, 16.45], [2.456, 6.37, 16.503], [5.861, 5.945, 10.914], [0.657, 4.81, 11.002], [10.137, 4.169, 9.907], [4.936, 7.294, 7.071], [5.195, 2.993, 11.151], [9.527, 1.297, 14.562], [6.409, 2.52, 7.878], [6.594, 1.3, 8.94], [6.242, 6.45, 7.518], [10.282, 0.022, 13.883], [8.523, 5.543, 8.498], [8.609, 10.049, 10.612], [10.264, 0.127, 6.319], [5.912, 1.813, 10.329], [1.99, 5.022, 10.131], [4.598, 2.614, 12.608], [0.097, 6.167, 11.69], [2.75, 6.859, 12.541], [9.132, 2.937, 5.982], [0.816, 5.0, 5.906], [6.099, 10.469, 8.129], [9.772, 0.305, 11.437], [6.217, 2.586, 6.253], [9.75, 4.507, 8.372], [1.808, 7.666, 9.983], [9.269, 3.171, 7.587], [0.504, 5.069, 7.504], [4.152, 6.164, 6.195], [0.719, 6.55, 5.342], [3.587, 8.911, 10.852], [3.755, 4.588, 6.425], [1.661, 4.409, 14.919], [2.544, 9.824, 8.5], [3.454, 4.271, 7.989], [7.442, 9.286, 11.489], [7.463, 6.754, 8.511], [0.243, 2.192, 15.295], [8.495, 7.494, 13.079], [3.888, 0.28, 6.505], [4.923, 3.544, 5.927], [3.042, 8.527, 9.347], [9.679, 10.195, 7.782], [6.204, 3.565, 19.359], [2.484, 1.638, 21.519], [10.258, 1.629, 21.714], [3.888, 6.879, 22.009], [2.516, -0.119, 23.47], [7.768, -0.119, 23.47], [10.097, 5.058, 18.982], [2.666, 4.073, 17.422], [10.252, 5.126, 21.718], [7.762, 3.38, 23.485], [6.553, -0.541, 19.098], [8.849, 3.503, 19.869], [8.526, 9.224, 17.485], [4.747, 5.456, 18.152], [9.135, 3.376, 22.009], [2.512, 3.378, 23.48], [0.077, -0.126, 23.529], [0.69, 1.828, 17.858], [2.475, 5.124, 21.522], [3.231, 1.638, 17.687], [7.725, 5.124, 21.524], [6.975, 5.395, 19.481], [7.735, 1.64, 21.524], [10.258, 8.624, 21.71], [3.534, 8.35, 15.377], [3.65, 7.067, 19.952], [1.226, 1.629, 23.102], [7.765, 6.877, 23.475], [8.967, 6.708, 19.872], [5.323, 6.884, 23.539], [8.044, 8.56, 19.323], [10.229, -0.0, 18.105], [1.126, 3.79, 19.562], [8.301, 0.778, 15.428], [3.888, 3.38, 22.009], [6.477, 1.632, 23.106], [5.004, 8.628, 21.717], [9.162, 2.54, 13.561], [3.771, -0.371, 19.936], [1.192, 6.418, 19.361], [6.39, 7.313, 19.621], [3.638, 3.329, 19.848], [0.498, 8.514, 17.948], [0.073, 6.877, 23.534], [4.784, 3.204, 17.69], [5.328, -0.12, 23.532], [9.14, 6.875, 22.006], [5.321, 3.38, 23.538], [1.893, 8.479, 19.474], [3.894, -0.118, 22.005], [2.513, 6.877, 23.476], [6.472, 5.129, 23.109], [5.009, 1.633, 21.716], [7.46, 1.969, 19.419], [5.001, 5.132, 21.723], [4.91, 8.708, 19.114], [2.482, 8.627, 21.521], [2.826, 5.178, 19.349], [1.661, 8.313, 16.213], [0.501, 7.595, 14.772], [1.224, 8.624, 23.101], [9.137, -0.316, 19.907], [7.734, 8.627, 21.522], [2.075, 1.922, 19.383], [0.07, 3.376, 23.535], [9.145, -0.124, 22.004], [6.475, 8.629, 23.103], [3.132, 8.47, 17.931], [4.057, -0.233, 13.294], [1.221, 5.124, 23.106], [1.22, -0.025, 19.517], [7.103, 0.154, 16.92], [0.203, 5.012, 17.085], [3.881, 3.302, 10.284], [7.436, 4.906, 15.615], [6.102, 1.632, 17.907], [10.137, 6.828, 13.358], [3.793, 5.103, 13.748], [9.622, 5.2, 14.122], [4.493, 6.893, 16.669], [8.595, 1.313, 17.966], [4.882, 9.398, 14.657], [1.106, 8.929, 12.233], [8.121, 5.244, 17.936], [6.103, 4.372, 11.365], [1.853, 1.533, 16.363], [5.627, 8.196, 17.228], [1.713, 1.006, 12.328], [5.317, 6.228, 15.317], [2.908, 1.851, 14.837], [3.3, 1.351, 13.184], [5.446, 0.094, 15.788], [6.418, 8.782, 13.909], [0.117, 3.686, 13.905]]}, "run_times": ["melt and quench of 2 cells with the learned potential PET-MAD, 64 runs (166 atoms): 2,059 to 6,243 s each on 4 vCPUs (AMD EPYC, Intel Xeon).", "r²SCAN relaxation, 128 runs (166 atoms): 95 to 902 s each on 16 vCPUs (AMD EPYC, Intel Xeon).", "HSE06 single point, 4 runs (166 atoms): 474 to 616 s each on 16 vCPUs (AMD EPYC)."]}